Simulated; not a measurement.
{"material": "amorphous Hf₅₆Sc₄₄ oxynitride with 6% N", "family": "amorphous high-κ oxides", "design": {"base": "Hf", "second": "Sc", "second_percent": 44, "third": null, "third_percent": 0, "fourth": null, "fourth_percent": 0, "nitrogen": 6}, "nominal_atomic_percent": {"Hf": 20.53, "N": 3.8, "O": 59.54, "Sc": 16.13}, "method": "One cell of this glass, which learned potentials quenched from the melt and DFT then relaxed. One cell's values scatter about the glass's. Springs kept the hot anions from pairing. So fast a quench leaves more disorder than a real glass has, and the composition may really crystallise or unmix. VASP then calculated the cells in r²SCAN+rVV10 at one k-point, without spin. A cell counts as relaxed if no force is over 0.15 eV/Å. A learned potential proposes how the ions follow a strain or a field, and directions in which it slides are pinned. That can leave one cell's modulus a fifth too high. The moduli are Voigt's averages, an upper bound. Neighbours are counted within 1.32 times the cation's usual distance to its three nearest anions, and their means are over the cations. The mean bond length averages each kind of bond's median. The formation energy is from the elements' crystals and molecules, whose runs had their own cutoff and k-meshes, with no correction. The electrons' responses are plain r²SCAN's. The spectrum is of independent electrons on a finer mesh, with the empty bands raised by HSE06's shift. Tauc's line is fitted where α is 30,000 to 200,000 per cm, and no gap is given where it ends well below the cells' lowest transitions. The index is at 633 nm, from ε∞ in a finite field, with that spectrum's dispersion.", "check_against_measurements": {"summary": "Against measurements on dense films and bulk glasses of oxides and oxynitrides, this method's mean error, and its root-mean-square error in a change, were: density 1% low and 5% (45 cases); Young's modulus 18% low and 21% (29 cases); index 1% high and 3% (34 cases); dielectric constant κ 3% low and 37% (76 cases); Tauc gap 13% low and 23% (31 cases, and 1 with no value). Over amorphous materials of all sorts, they were 1% high and 2% for 50 bond lengths, and 1% high and 13% for 53 coordination numbers. No formation energy or thermal conductivity was compared.", "properties": {"density": {"bar": "met", "least_change_taken_as_resolved": "12%"}, "Young's modulus": {"bar": "missed, with an error in a change of 21% (23% among films), against a bar of 11% and 64% for predicting no change", "least_change_taken_as_resolved": "26%"}, "refractive index": {"bar": "missed, with an error in a change of 4.1% among films, against a bar of 3.5% and 19% for predicting no change", "least_change_taken_as_resolved": "7%"}, "dielectric constant κ": {"bar": "missed, with an error in a change of 37% (45% among films), against a bar of 15% and 90% for predicting no change", "least_change_taken_as_resolved": "57%"}, "Tauc gap": {"bar": "missed, with an error in a change of 23%, against a bar of 9% and 39% for predicting no change", "least_change_taken_as_resolved": "26%"}, "mean bond length": {"bar": "missed, with an error in a change of 2.7% among films, against a bar of 2% and 22% for predicting no change", "least_change_taken_as_resolved": "4%"}, "mean coordination number": {"bar": "missed, with an error in a change of 13% (15% among films), against a bar of 10% and 69% for predicting no change", "least_change_taken_as_resolved": "17%"}}}, "atoms_in_the_cell": {"Hf": 21, "N": 4, "O": 60, "Sc": 16}, "density_g_per_cm3": 7.306, "youngs_modulus_gpa": 170.289, "mean_coordination": 6.297, "mean_bond_length_angstrom": 2.117, "formation_energy_ev_per_atom": -3.637, "bulk_modulus_gpa": 148.983, "shear_modulus_gpa": 65.021, "failures": [], "structure_from_the_learned_potential": {"cubic_cell_side_angstrom": 10.759, "positions_angstrom": {"Hf": [[1.021, 6.017, 0.736], [1.267, 6.447, 6.352], [6.694, 4.789, 5.656], [8.861, 6.153, 3.945], [9.363, 9.386, 0.154], [9.04, 9.989, 3.985], [3.535, 4.064, 6.5], [0.671, 7.906, 3.258], [3.849, 9.881, 4.094], [7.109, 0.852, 9.898], [6.704, 4.534, 8.882], [4.041, 5.804, 3.635], [0.044, 0.879, 8.731], [1.507, 2.819, 1.194], [1.753, 8.774, 9.475], [1.418, 1.347, 4.374], [8.474, 5.749, 0.699], [5.035, 10.107, 7.844], [9.906, 6.819, 8.888], [4.288, 2.342, 3.739], [6.227, 3.455, 1.056]], "N": [[8.09, 6.043, 9.29], [8.343, 4.165, 4.504], [2.122, 6.405, 2.582], [0.141, 7.687, 10.468]], "O": [[5.151, 7.497, 0.52], [2.771, 9.56, 0.286], [8.773, 8.57, 8.985], [4.753, 9.242, 5.865], [4.895, 9.85, 1.985], [1.549, 8.012, 5.146], [7.309, 2.862, 9.886], [5.214, 0.591, 4.22], [2.491, 10.621, 5.441], [8.4, 1.044, 3.364], [0.634, 2.299, 10.141], [7.155, 9.266, 3.379], [10.706, 5.355, 7.559], [2.921, 1.5, 0.52], [0.496, 1.44, 2.36], [2.558, 5.249, 5.054], [5.155, 6.397, 5.552], [10.299, 5.148, 10.288], [4.874, 3.755, 10.093], [0.419, 10.307, 10.452], [0.175, 4.106, 2.004], [3.596, 8.677, 8.366], [5.799, 1.396, 0.658], [10.691, 5.626, 4.976], [4.617, 7.722, 3.329], [0.105, 10.603, 4.639], [7.902, 4.237, 7.185], [8.988, 0.309, 9.432], [9.696, 8.033, 4.302], [7.41, 6.35, 2.596], [2.616, 3.356, 2.903], [4.923, 4.084, 4.664], [2.454, 3.319, 8.026], [2.205, 9.166, 2.804], [2.889, 5.909, 7.411], [6.058, 2.525, 2.817], [10.13, 6.501, 2.159], [2.66, 6.983, 10.622], [0.12, 2.944, 4.639], [2.986, 2.445, 5.394], [2.178, 4.385, 10.709], [2.927, 0.807, 3.111], [4.715, 4.891, 1.957], [7.668, 6.61, 5.502], [4.28, 0.873, 8.95], [8.005, 9.642, 5.672], [6.354, 8.412, 7.587], [10.101, 10.621, 7.107], [1.617, 10.459, 8.229], [5.338, 6.218, 8.894], [10.458, 2.641, 7.692], [10.348, 9.42, 2.11], [7.957, 7.853, 0.596], [0.698, 7.922, 7.698], [5.388, 4.069, 7.24], [7.86, 10.594, 0.867], [8.215, 3.827, 1.543], [5.876, 9.802, 9.809], [6.549, 5.287, 0.223], [6.783, 0.476, 7.866]], "Sc": [[1.15, 4.588, 3.681], [1.363, 10.553, 1.528], [3.433, 2.527, 9.562], [6.56, 0.46, 2.515], [4.494, 7.161, 7.359], [3.467, 8.078, 1.505], [9.216, 2.868, 3.072], [8.312, 9.95, 7.571], [6.523, 8.307, 5.362], [4.332, 5.666, 10.715], [6.713, 7.686, 9.587], [0.992, 9.686, 6.389], [6.427, 8.023, 1.994], [0.669, 3.917, 8.949], [9.711, 3.9, 6.222], [4.38, 10.759, 0.207]]}}, "structure_relaxed_by_dft": {"cubic_cell_side_angstrom": 10.761, "positions_angstrom": {"Hf": [[1.012, 6.01, 0.739], [1.274, 6.443, 6.346], [6.704, 4.78, 5.644], [8.862, 6.17, 3.929], [9.362, 9.378, 0.157], [9.047, 9.991, 3.968], [3.554, 4.074, 6.501], [0.678, 7.901, 3.279], [3.836, 9.87, 4.097], [7.104, 0.849, 9.909], [6.703, 4.519, 8.878], [4.045, 5.807, 3.642], [0.048, 0.865, 8.751], [1.522, 2.824, 1.199], [1.761, 8.771, 9.484], [1.408, 1.351, 4.384], [8.47, 5.743, 0.694], [5.027, 10.119, 7.848], [9.911, 6.816, 8.874], [4.272, 2.335, 3.754], [6.216, 3.463, 1.059]], "N": [[8.091, 6.044, 9.292], [8.36, 4.178, 4.496], [2.113, 6.404, 2.594], [0.141, 7.688, 10.468]], "O": [[5.161, 7.503, 0.513], [2.767, 9.559, 0.299], [8.78, 8.569, 8.984], [4.742, 9.219, 5.871], [4.889, 9.855, 1.993], [1.563, 8.019, 5.154], [7.308, 2.859, 9.894], [5.204, 0.584, 4.236], [2.489, 10.628, 5.453], [8.397, 1.049, 3.345], [0.685, 2.292, 10.13], [7.147, 9.266, 3.4], [10.716, 5.344, 7.538], [2.932, 1.494, 0.545], [0.496, 1.45, 2.363], [2.555, 5.238, 5.055], [5.14, 6.376, 5.548], [10.308, 5.153, 10.264], [4.87, 3.751, 10.092], [0.418, 10.304, 10.454], [0.184, 4.122, 1.991], [3.604, 8.679, 8.384], [5.797, 1.397, 0.665], [10.705, 5.665, 4.938], [4.607, 7.734, 3.332], [0.096, 10.603, 4.65], [7.917, 4.248, 7.177], [8.986, 0.304, 9.453], [9.691, 8.039, 4.315], [7.404, 6.349, 2.578], [2.618, 3.35, 2.904], [4.922, 4.072, 4.673], [2.468, 3.356, 8.033], [2.197, 9.166, 2.803], [2.904, 5.925, 7.4], [6.031, 2.529, 2.819], [10.123, 6.505, 2.154], [2.659, 6.98, 10.629], [0.118, 2.958, 4.637], [2.969, 2.453, 5.402], [2.181, 4.388, 10.717], [2.917, 0.798, 3.128], [4.711, 4.91, 1.954], [7.651, 6.612, 5.476], [4.269, 0.875, 8.956], [8.035, 9.642, 5.676], [6.362, 8.43, 7.583], [10.11, 10.618, 7.127], [1.627, 10.458, 8.238], [5.35, 6.222, 8.883], [10.465, 2.631, 7.699], [10.338, 9.421, 2.117], [7.964, 7.845, 0.593], [0.706, 7.916, 7.701], [5.403, 4.047, 7.24], [7.831, 10.557, 0.879], [8.21, 3.824, 1.544], [5.869, 9.814, 9.808], [6.546, 5.284, 0.207], [6.774, 0.487, 7.876]], "Sc": [[1.152, 4.586, 3.681], [1.352, 10.552, 1.531], [3.416, 2.525, 9.57], [6.546, 0.472, 2.527], [4.499, 7.179, 7.343], [3.471, 8.071, 1.503], [9.229, 2.866, 3.056], [8.31, 9.964, 7.577], [6.543, 8.331, 5.36], [4.341, 5.672, 10.689], [6.722, 7.688, 9.569], [0.993, 9.683, 6.398], [6.442, 8.039, 1.98], [0.673, 3.914, 8.945], [9.715, 3.891, 6.23], [4.378, 10.756, 0.213]]}}, "run_times": ["melt and quench on the learned potential PET-MAD-S 1.6 (with VASP's single points, to correct its pressure), 6 runs (98 to 101 atoms): 7,917 to 12,209 s each on 4 vCPUs (AMD EPYC).", "r²SCAN+rVV10 relaxation in VASP, 6 runs (98 to 101 atoms): 301 to 2,395 s each on 16 vCPUs (AMD EPYC, Intel Xeon).", "r²SCAN response to a field in VASP, 4 runs (98 to 101 atoms): 1,084 to 4,711 s each on 16 vCPUs (AMD EPYC, Intel Xeon).", "r²SCAN+rVV10 force constants in VASP, 4 runs (98 to 101 atoms): 775 to 926 s each on 16 vCPUs (AMD EPYC, Intel Xeon).", "r²SCAN+rVV10 elastic constants in VASP, 6 runs (98 to 101 atoms): 1,376 to 3,049 s each on 16 vCPUs (AMD EPYC, Intel Xeon).", "HSE06 levels in VASP, 4 runs (98 to 101 atoms): 189 to 453 s each on 16 vCPUs (AMD EPYC, Intel Xeon).", "r²SCAN optical spectrum in VASP, 4 runs (98 to 101 atoms): 625 to 1,850 s each on 16 vCPUs (AMD EPYC, Intel Xeon)."]}